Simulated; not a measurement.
{"formula": "CaY3Se4", "space_group": "Cmmm", "property": "optical response and colour of a metal", "method": {"name": "r²SCAN", "program": "dft", "known_error": "In our tests on 21 metals, its reflectance near 633 nm missed the measured one by 4 percentage points in the median, but by 19 to 28 in copper, TiN and AuAl₂, and in an earlier test by 38 in VN."}, "notes": ["The spectrum is that of independent particles, without local fields or spin–orbit coupling. The free electrons' damping isn't calculated, but taken as 0.1 eV. The transitions between bands are smeared by 0.1 eV, and their lifetimes, which would smooth peaks and dips, are left out.", "A reflectance is a flat surface's at normal incidence, and the colour is that of its mirror reflection in daylight. They and ε are means over polarisations. The film is free-standing and has that mean ε, and the sunlight is AM1.5G. The sphere is far smaller than the wavelength, and a value for a range is a mean over photon energy. The dip is the lowest clear local minimum from 390 to 750 nm, and its place is only rough.", "The lowest plasmon is taken as the first energy at which ε₁ rises through zero with an ε₂ under 2, or under 5 if that zero is sharp. The strongest peak of energy loss can lie far higher."], "structure": {"cell": {"a": 8.212, "b": 11.574, "c": 4.082}, "sites": [["Ca", "2a", 0, 0, 0], ["Y", "2b", 0.5, 0, 0], ["Y", "4f", 0.25, 0.25, 0.5], ["Se", "4h", 0.2512, 0, 0.5], ["Se", "4i", 0, 0.2501, 0]], "relaxed_in": "r²SCAN", "starting_structure": "a calculated one from the Alexandria database"}, "values": {"unscreened_plasma_energy_of_free_electrons_eV": 4.92, "least_unscreened_plasma_energy_over_polarisations_eV": 4.6, "polarisation_of_plasmon_and_onset": "along c", "lowest_plasmon_eV": 2.39, "interband_onset_eV": null, "width_of_clear_window_above_plasmon_eV": 1.09, "reflectance_percent": {"450 nm": 6, "550 nm": 34, "633 nm": 63, "650 nm": 66}, "permittivity_at_633_nm": {"ε1": -2.8, "ε2": 1.7}, "dip_in_reflectance": {"wavelength_nm": 450, "reflectance_percent": 6}, "interband_ε2": {"0.5 eV": 55, "0.75 eV": 11, "1 eV": 3.8, "1.25 eV": 2.2, "1.5 eV": 1.7, "2 eV": 1.4, "3 eV": 0.93, "5 eV": 6.2}, "plasmonic_quality_−ε1/ε2_at_633_nm": 1.6, "colour_CIELAB": {"L*": 66, "a*": 21, "b*": 61, "C*": 64}, "sunlight_absorbed_by_an_opaque_piece_percent": 38, "daylight_through_a_10_nm_film_percent": 84, "width_of_hyperbolic_range_eV": 0.0, "absorption_of_a_small_sphere_in_water_um2_per_um3": {"400 to 700 nm": 39, "700 to 1350 nm": 13}, "mean_interband_ε2_from_800_to_2500_nm": 9.5}, "ground_state": {"method": "r²SCAN", "program": "dft", "energy_above_hull_meV_per_atom": 14, "magnetic_order": "none"}, "notes_on_the_results": {"notes": ["The free electrons' plasma energy is 4.92 eV (4.6 along a, 4.7 along b and 5.4 along c). The plasmon is given for light polarised along c, where the crystal conducts best. With the transitions between bands, the lowest plasmon lies at 2.39 eV, where that polarisation's ε₁ rises through zero and ε₂, with the free electrons' part, is 1.2. By axis, the lowest plasmons are: 2.38 eV along a, 2.38 eV along b and 2.39 eV along c.", "Up to 8 eV, the mean ε₂ of the transitions between bands has local peaks of 64 at 0.4 eV and 8.1 at 6.1 eV. For light polarised along c, the ε₂ of the transitions between bands is already over 1 at 0.3 eV, the lowest energy that is looked at, so no onset is given. But it falls under 1 higher up. Counting only energies below 5 eV, it stays there longest from 2.35 eV, and that stretch ends at 3.48 eV. It stays under 1 from the plasmon up to 3.48 eV, which is a clear window of 1.09 eV.", "At 633 nm, depending on the polarisation, it reflects 58% along a, 65% along b and 65% along c, a contrast of 7 points.", "Between 0.5 and 5 eV, a small sphere of it in water absorbs with its most prominent peak at 1.90 eV, where its cross-section for each volume is 114 μm² per μm³ and ε is −3.3 + 1.6i for the polarisation that absorbs most. The sphere's plasmon needs ε₁ near −3.5 and a small ε₂.", "From 7.49 eV to 7.60 eV, ε₁ is negative for one polarisation and positive for another. But to count as hyperbolic it has to be larger in size than ε₂ in both, and no such range is 0.05 eV wide. Within that stretch it comes nearest at 7.55 eV, where ε is −0.12 + 7.2i along a, 0.23 + 6.9i along b and −0.27 + 7.3i along c."]}, "run_times": {"this_property": ["r²SCAN single point with independent-particle optics (8 atoms, 324 k-points, 130 bands, k·p interpolation between the k-points): 1.9 min on 4 vCPUs (AMD EPYC)."]}}